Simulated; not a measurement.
{"material": "amorphous GaScO₃ on InAs", "family": "amorphous insulators on silicon, germanium and other cubic channels", "design": {"channel": "InAs", "host": "Sc", "guest": "Ga", "share": 0.5, "nitrogen": 0}, "what": "one periodic stack of amorphous GaScO₃ and InAs(001), with two interfaces", "formula": "Ga34In48Sc34As40O114", "method": "A stack is periodic, with two abrupt interfaces on InAs(001), and has no native oxide, interlayer, hydrogen or fixed charge. Both of the channel's faces end in In. The insulator has just enough extra anions to take the electrons of the faces' cut bonds. The insulator was melted and quenched between the faces by the learned potential PET-MAD, with every mass set to 25 u, under restraints that keep the channel whole, its back bonds free of anions, the anions apart and the film unpolarised. Then r²SCAN relaxed it for up to about eight steps at one k-point, with the channel's inner planes held, and lined up the two sides by the potentials at their atoms. The insulator's edges are medians over 6 cells of the glass alone, which PET-MAD quenched and r²SCAN relaxed. They are from PBE0 with 1/ε∞ of exact exchange, in one snapshot of PET-MAD's zero-point and 300 K vibrations. The channel's edges are HSE06's at r²SCAN's lattice, with the valence edge raised as spin–orbit coupling raises r²SCAN's. The code is our DFT code, but for the channel's lattice and spin–orbit shift and the glass's ε∞, which are VASP's.", "check_against_measurements": {"summary": "This method failed its check, against internal photoemission from one group on 12 channels and photoemission from seven groups on silicon. Between channels, a change in the insulator's conduction edge over the channel's valence edge was 0.68 eV off (root mean square), where 0.5 was allowed and predicting no change gives 0.70. A change of insulator was 0.69 eV off for electrons, against 0.64, and 0.87 for holes, against 0.92. Without silica, both were about twice as far off as predicting no change. Against internal photoemission, the conduction edges of insulators other than silica lay 0.5 eV too low on silicon, on average, and 0.5 eV too high on germanium. Barriers for holes were 0.7 eV too high on average, and Al₂O₃'s and HfO₂'s on silicon 0.9 to 2.3 eV too high. Nine of the alloy channels weren't compared, SiGe among them. The channel's gap, which the barrier for electrons subtracts, is unchecked, as are the density, the permittivity and the bonds.", "properties": {}}, "caveats": ["The potential feels no long-range field, and it sets where the ions near the interface end up, and so the interface's dipole. Melting eight pairs again in r²SCAN moved their mean barriers by up to 0.7 eV, and the standard errors leave that out.", "A stack has a gap if r²SCAN gives it over 0.3 eV at its one k-point. The others are averaged in, and the mean is unsound if they are the majority.", "By our own rule, a cell is partly crystallised if its cations' strongest Bragg peak is over half a perfect crystal's. Glassy ones have 0.15 to 0.4 of it, and some lie between.", "The hybrid's gaps of these glasses can miss those of real films by about 2 eV either way. Silica's is 9.9 eV against a measured 8.9 (Afanas'ev and Stesmans, 2000)."], "this_stack": {"electron_barrier_ev": 2.469, "hole_barrier_ev": 2.727, "r2scan_gap_at_one_k_point_ev": 1.243}, "mean_of_all_stacks": {"electron_barrier_ev": 2.528, "hole_barrier_ev": 2.666, "percent_with_a_gap": 100.0}, "partly_crystallised": false, "strongest_bragg_peak_of_the_cations": 0.171, "mean_atom_of_the_channel_faces": {"bonds_to_insulator_anions": 2.25, "bonds_to_insulator_cations": 0.438, "bonds_along_the_face": 0.0, "share_with_under_four_bonds": 0.062}, "largest_force_left_ev_angstrom": 0.036, "quench_ps": 14.4, "structure_from_learned_potential": {"lattice_angstrom": [[12.219, 0.0, 0.0], [0.0, 12.219, 0.0], [0.0, 0.0, 33.182]], "sites_fractional": [["In", 0.0258, 0.0155, 0.4711], ["In", 0.2478, 0.2367, 0.4481], ["In", 0.9861, 0.4685, 0.4551], ["In", 0.1944, 0.7057, 0.4569], ["In", 0.5225, 0.0068, 0.4552], ["In", 0.7511, 0.2469, 0.4661], ["In", 0.4764, 0.4701, 0.4615], ["In", 0.703, 0.6942, 0.4621], ["As", 0.1202, 0.365, 0.4076], ["As", 0.3777, 0.1059, 0.41], ["As", 0.1111, 0.8716, 0.4175], ["As", 0.3641, 0.6169, 0.4186], ["As", 0.6204, 0.3607, 0.4162], ["As", 0.8775, 0.1152, 0.4215], ["As", 0.6268, 0.8561, 0.4155], ["As", 0.8655, 0.616, 0.417], ["In", 0.9888, 0.2366, 0.3679], ["In", 0.2407, 0.9878, 0.3676], ["In", 0.9889, 0.7447, 0.3693], ["In", 0.2478, 0.4979, 0.3671], ["In", 0.4987, 0.245, 0.3677], ["In", 0.7525, 0.9957, 0.371], ["In", 0.4912, 0.743, 0.3691], ["In", 0.741, 0.4912, 0.3697], ["As", 0.125, 0.125, 0.3222], ["As", 0.375, 0.375, 0.3222], ["As", 0.125, 0.625, 0.3222], ["As", 0.375, 0.875, 0.3222], ["As", 0.625, 0.125, 0.3222], ["As", 0.875, 0.375, 0.3222], ["As", 0.625, 0.625, 0.3222], ["As", 0.875, 0.875, 0.3222], ["In", 0.0, 0.0, 0.2762], ["In", 0.25, 0.25, 0.2762], ["In", 0.0, 0.5, 0.2762], ["In", 0.25, 0.75, 0.2762], ["In", 0.5, 0.0, 0.2762], ["In", 0.75, 0.25, 0.2762], ["In", 0.5, 0.5, 0.2762], ["In", 0.75, 0.75, 0.2762], ["As", 0.125, 0.375, 0.2301], ["As", 0.375, 0.125, 0.2301], ["As", 0.125, 0.875, 0.2301], ["As", 0.375, 0.625, 0.2301], ["As", 0.625, 0.375, 0.2301], ["As", 0.875, 0.125, 0.2301], ["As", 0.625, 0.875, 0.2301], ["As", 0.875, 0.625, 0.2301], ["In", 0.0, 0.25, 0.1841], ["In", 0.25, 0.0, 0.1841], ["In", 0.0, 0.75, 0.1841], ["In", 0.25, 0.5, 0.1841], ["In", 0.5, 0.25, 0.1841], ["In", 0.75, 0.0, 0.1841], ["In", 0.5, 0.75, 0.1841], ["In", 0.75, 0.5, 0.1841], ["As", 0.125, 0.125, 0.1381], ["As", 0.375, 0.375, 0.1381], ["As", 0.125, 0.625, 0.1381], ["As", 0.375, 0.875, 0.1381], ["As", 0.625, 0.125, 0.1381], ["As", 0.875, 0.375, 0.1381], ["As", 0.625, 0.625, 0.1381], ["As", 0.875, 0.875, 0.1381], ["In", 0.0037, 0.9968, 0.09], ["In", 0.2418, 0.251, 0.0906], ["In", 0.9967, 0.5043, 0.0915], ["In", 0.2539, 0.7478, 0.0916], ["In", 0.5003, 0.9959, 0.0926], ["In", 0.746, 0.2562, 0.0919], ["In", 0.5008, 0.5004, 0.0931], ["In", 0.755, 0.751, 0.0895], ["As", 0.1095, 0.3749, 0.0427], ["As", 0.3658, 0.1153, 0.0489], ["As", 0.1304, 0.8654, 0.0436], ["As", 0.3826, 0.6242, 0.0452], ["As", 0.6207, 0.3811, 0.0455], ["As", 0.8795, 0.1369, 0.0447], ["As", 0.6119, 0.8603, 0.0437], ["As", 0.8937, 0.6361, 0.0405], ["In", 0.9483, 0.2975, 0.994], ["In", 0.2671, 0.9775, 0.9982], ["In", 0.0629, 0.7154, 0.99], ["In", 0.262, 0.4861, 0.0046], ["In", 0.4853, 0.2466, 0.0064], ["In", 0.7125, 0.0303, 0.0173], ["In", 0.4956, 0.726, 0.9872], ["In", 0.7414, 0.5242, 0.0033], ["Ga", 0.9717, 0.5007, 0.5951], ["Ga", 0.399, 0.3129, 0.5286], ["O", 0.3499, 0.6685, 0.7241], ["O", 0.271, 0.78, 0.6673], ["O", 0.7999, 0.9477, 0.8418], ["O", 0.4595, 0.3379, 0.6216], ["O", 0.782, 0.5736, 0.9072], ["Sc", 0.4484, 0.2988, 0.6824], ["Sc", 0.6049, 0.5619, 0.5406], ["O", 0.8592, 0.3133, 0.8672], ["Ga", 0.777, 0.9626, 0.897], ["Sc", 0.3415, 0.3874, 0.7686], ["O", 0.0232, 0.6131, 0.8838], ["O", 0.3624, 0.3383, 0.4762], ["O", 0.6296, 0.1185, 0.4789], ["Sc", 0.3757, 0.5223, 0.5814], ["O", 0.4171, 0.5739, 0.9333], ["Ga", 0.3075, 0.6708, 0.7779], ["Ga", 0.5283, 0.0108, 0.8655], ["O", 0.521, 0.7784, 0.9263], ["Sc", 0.8573, 0.0593, 0.7464], ["O", 0.1867, 0.6005, 0.9643], ["O", 0.3191, 0.2856, 0.8192], ["Sc", 0.4962, 0.0117, 0.6355], ["O", 0.7472, 0.453, 0.6746], ["O", 0.5432, 0.2742, 0.54], ["Ga", 0.4834, 0.8999, 0.7834], ["Sc", 0.3257, 0.2204, 0.6074], ["Sc", 0.8755, 0.73, 0.6061], ["O", 0.9895, 0.9324, 0.7808], ["O", 0.8378, 0.2285, 0.7035], ["O", 0.7205, 0.8017, 0.7733], ["O", 0.502, 0.3543, 0.7837], ["O", 0.4065, 0.9399, 0.6831], ["Ga", 0.8733, 0.624, 0.8672], ["Ga", 0.1534, 0.3731, 0.5837], ["O", 0.0515, 0.4363, 0.5486], ["Sc", 0.0163, 0.7565, 0.7948], ["Ga", 0.5543, 0.735, 0.6194], ["Ga", 0.7604, 0.4097, 0.6218], ["Sc", 0.8463, 0.5999, 0.6831], ["Sc", 0.636, 0.1254, 0.5389], ["O", 0.8395, 0.4127, 0.9691], ["O", 0.8904, 0.1329, 0.8016], ["Ga", 0.4057, 0.5759, 0.6841], ["O", 0.3617, 0.2352, 0.7336], ["O", 0.8841, 0.9, 0.6082], ["O", 0.5769, 0.9225, 0.8249], ["Sc", 0.676, 0.7119, 0.9181], ["Ga", 0.386, 0.8408, 0.918], ["Sc", 0.9618, 0.9247, 0.6672], ["O", 0.1037, 0.5705, 0.4818], ["O", 0.101, 0.468, 0.6256], ["O", 0.3021, 0.3744, 0.5693], ["Sc", 0.5191, 0.3126, 0.8409], ["Ga", 0.2769, 0.606, 0.9185], ["O", 0.8052, 0.5384, 0.8258], ["O", 0.3268, 0.5594, 0.6391], ["O", 0.2333, 0.5931, 0.5696], ["O", 0.1985, 0.053, 0.9509], ["Sc", 0.2038, 0.2252, 0.7086], ["O", 0.7561, 0.2311, 0.9287], ["O", 0.9977, 0.07, 0.7107], ["O", 0.767, 0.2218, 0.5307], ["O", 0.353, 0.36, 0.9788], ["Ga", 0.3911, 0.0712, 0.7158], ["Ga", 0.7357, 0.9322, 0.6128], ["O", 0.4494, 0.4544, 0.7116], ["Ga", 0.0934, 0.7537, 0.8935], ["O", 0.3124, 0.5312, 0.7941], ["Ga", 0.0998, 0.5244, 0.8469], ["O", 0.9951, 0.1669, 0.5497], ["O", 0.1569, 0.7489, 0.5162], ["O", 0.8888, 0.3706, 0.5965], ["O", 0.8434, 0.923, 0.7104], ["O", 0.5028, 0.8685, 0.5981], ["O", 0.6611, 0.7089, 0.8538], ["O", 0.508, 0.634, 0.5828], ["Sc", 0.9583, 0.0134, 0.8344], ["Ga", 0.8828, 0.2004, 0.9043], ["O", 0.7574, 0.4521, 0.7535], ["O", 0.5807, 0.4717, 0.8591], ["Sc", 0.2642, 0.8775, 0.8368], ["O", 0.1415, 0.1415, 0.4826], ["Ga", 0.9606, 0.1805, 0.6728], ["Sc", 0.6043, 0.1749, 0.9284], ["Ga", 0.5811, 0.3183, 0.591], ["O", 0.1225, 0.6167, 0.6824], ["Sc", 0.6034, 0.8572, 0.547], ["O", 0.662, 0.4498, 0.5814], ["O", 0.1302, 0.1829, 0.7708], ["O", 0.1063, 0.8241, 0.8449], ["O", 0.5185, 0.1621, 0.8622], ["O", 0.0312, 0.9612, 0.5342], ["O", 0.6212, 0.5538, 0.4797], ["Ga", 0.8248, 0.3733, 0.7136], ["O", 0.0041, 0.6446, 0.5748], ["O", 0.686, 0.2674, 0.6273], ["O", 0.5182, 0.0997, 0.5848], ["O", 0.0627, 0.2845, 0.6804], ["O", 0.7077, 0.9769, 0.5599], ["O", 0.0392, 0.8016, 0.9392], ["Ga", 0.655, 0.5736, 0.8286], ["O", 0.6194, 0.1391, 0.9878], ["O", 0.0378, 0.5829, 0.8025], ["Sc", 0.8987, 0.5266, 0.7756], ["O", 0.1747, 0.3844, 0.7405], ["O", 0.6992, 0.0919, 0.7361], ["O", 0.6734, 0.7242, 0.5238], ["Sc", 0.5976, 0.4339, 0.745], ["O", 0.7753, 0.8323, 0.9215], ["O", 0.2629, 0.7485, 0.8964], ["Ga", 0.4102, 0.7958, 0.6966], ["O", 0.236, 0.9907, 0.7947], ["O", 0.1656, 0.815, 0.6028], ["O", 0.7199, 0.6888, 0.706], ["O", 0.3602, 0.8522, 0.9723], ["O", 0.2375, 0.0598, 0.7055], ["O", 0.8493, 0.5693, 0.622], ["O", 0.1185, 0.376, 0.8332], ["O", 0.6022, 0.374, 0.9309], ["O", 0.6381, 0.0223, 0.9053], ["Sc", 0.0937, 0.4507, 0.6883], ["O", 0.4643, 0.0438, 0.7641], ["Sc", 0.76, 0.4006, 0.9154], ["O", 0.7006, 0.7779, 0.6088], ["O", 0.6398, 0.6319, 0.9723], ["O", 0.5001, 0.9518, 0.5151], ["O", 0.6062, 0.285, 0.7155], ["O", 0.5891, 0.5869, 0.7772], ["Sc", 0.1921, 0.6578, 0.6257], ["Sc", 0.3917, 0.0204, 0.5555], ["Ga", 0.0799, 0.3264, 0.7815], ["Ga", 0.3475, 0.2796, 0.932], ["Sc", 0.6864, 0.1601, 0.6764], ["O", 0.4457, 0.1806, 0.9474], ["Sc", 0.1614, 0.121, 0.5417], ["O", 0.2247, 0.2588, 0.9011], ["O", 0.3705, 0.7955, 0.803], ["O", 0.9134, 0.747, 0.6627], ["O", 0.9044, 0.054, 0.8954], ["Ga", 0.8305, 0.2704, 0.8145], ["O", 0.0764, 0.0069, 0.6278], ["O", 0.3854, 0.9439, 0.8765], ["Sc", 0.5902, 0.1783, 0.7637], ["O", 0.8861, 0.7478, 0.8354], ["O", 0.2896, 0.2777, 0.6619], ["O", 0.1, 0.8777, 0.6991], ["O", 0.2438, 0.9723, 0.5404], ["O", 0.1652, 0.2255, 0.5917], ["Sc", 0.9598, 0.0438, 0.5877], ["O", 0.5149, 0.813, 0.7395], ["Ga", 0.2591, 0.3665, 0.8617], ["O", 0.1065, 0.0883, 0.8552], ["Ga", 0.8201, 0.7899, 0.7302], ["Ga", 0.6202, 0.709, 0.7475], ["O", 0.4943, 0.1369, 0.6775], ["O", 0.4603, 0.479, 0.5285], ["O", 0.1723, 0.7443, 0.7644], ["O", 0.6809, 0.2585, 0.8064], ["O", 0.503, 0.6939, 0.6694], ["Ga", 0.5032, 0.4712, 0.91], ["O", 0.8787, 0.0999, 0.6381], ["O", 0.4049, 0.3671, 0.8879], ["O", 0.932, 0.3538, 0.7815], ["Sc", 0.2224, 0.1398, 0.8172], ["Sc", 0.2204, 0.94, 0.646], ["Ga", 0.1125, 0.6066, 0.5359], ["O", 0.9434, 0.4776, 0.7105], ["O", 0.6603, 0.0088, 0.6497], ["Sc", 0.1179, 0.9944, 0.7448], ["Ga", 0.1449, 0.8637, 0.5508], ["O", 0.2263, 0.5116, 0.8782], ["O", 0.8864, 0.3605, 0.4847], ["O", 0.9184, 0.6864, 0.7482], ["Sc", 0.1178, 0.135, 0.9146], ["O", 0.3315, 0.1717, 0.5409], ["Sc", 0.9088, 0.2988, 0.541], ["Ga", 0.7423, 0.8164, 0.8275], ["O", 0.3263, 0.0449, 0.6155], ["O", 0.9981, 0.23, 0.939], ["Ga", 0.1664, 0.7405, 0.7085]]}, "structure_after_r2scan": {"lattice_angstrom": [[12.219, 0.0, 0.0], [0.0, 12.219, 0.0], [0.0, 0.0, 33.182]], "sites_fractional": [["In", 0.0312, 0.0326, 0.4727], ["In", 0.2576, 0.2508, 0.4486], ["In", 0.9967, 0.483, 0.4564], ["In", 0.2009, 0.7253, 0.4566], ["In", 0.5307, 0.0214, 0.4555], ["In", 0.7577, 0.2638, 0.4659], ["In", 0.4824, 0.4878, 0.4614], ["In", 0.7124, 0.7097, 0.4615], ["As", 0.1252, 0.3742, 0.4084], ["As", 0.3814, 0.1143, 0.4108], ["As", 0.1106, 0.885, 0.4173], ["As", 0.3667, 0.6295, 0.4182], ["As", 0.6232, 0.3725, 0.4163], ["As", 0.881, 0.1248, 0.4222], ["As", 0.6296, 0.8667, 0.4151], ["As", 0.8714, 0.6238, 0.4169], ["In", 0.9947, 0.2428, 0.3688], ["In", 0.2455, 0.9933, 0.3682], ["In", 0.9942, 0.7501, 0.3695], ["In", 0.2536, 0.5043, 0.3676], ["In", 0.5043, 0.251, 0.3683], ["In", 0.7573, 0.0016, 0.3712], ["In", 0.4961, 0.7487, 0.3691], ["In", 0.7464, 0.4973, 0.3699], ["As", 0.125, 0.125, 0.3222], ["As", 0.375, 0.375, 0.3222], ["As", 0.125, 0.625, 0.3222], ["As", 0.375, 0.875, 0.3222], ["As", 0.625, 0.125, 0.3222], ["As", 0.875, 0.375, 0.3222], ["As", 0.625, 0.625, 0.3222], ["As", 0.875, 0.875, 0.3222], ["In", 0.0, 0.0, 0.2762], ["In", 0.25, 0.25, 0.2762], ["In", 0.0, 0.5, 0.2762], ["In", 0.25, 0.75, 0.2762], ["In", 0.5, 0.0, 0.2762], ["In", 0.75, 0.25, 0.2762], ["In", 0.5, 0.5, 0.2762], ["In", 0.75, 0.75, 0.2762], ["As", 0.125, 0.375, 0.2301], ["As", 0.375, 0.125, 0.2301], ["As", 0.125, 0.875, 0.2301], ["As", 0.375, 0.625, 0.2301], ["As", 0.625, 0.375, 0.2301], ["As", 0.875, 0.125, 0.2301], ["As", 0.625, 0.875, 0.2301], ["As", 0.875, 0.625, 0.2301], ["In", 0.0, 0.25, 0.1841], ["In", 0.25, 0.0, 0.1841], ["In", 0.0, 0.75, 0.1841], ["In", 0.25, 0.5, 0.1841], ["In", 0.5, 0.25, 0.1841], ["In", 0.75, 0.0, 0.1841], ["In", 0.5, 0.75, 0.1841], ["In", 0.75, 0.5, 0.1841], ["As", 0.125, 0.125, 0.1381], ["As", 0.375, 0.375, 0.1381], ["As", 0.125, 0.625, 0.1381], ["As", 0.375, 0.875, 0.1381], ["As", 0.625, 0.125, 0.1381], ["As", 0.875, 0.375, 0.1381], ["As", 0.625, 0.625, 0.1381], ["As", 0.875, 0.875, 0.1381], ["In", 0.0022, 0.999, 0.0899], ["In", 0.2421, 0.2518, 0.091], ["In", 0.9962, 0.5055, 0.091], ["In", 0.2524, 0.7497, 0.0916], ["In", 0.5011, 0.9954, 0.0919], ["In", 0.7478, 0.2537, 0.091], ["In", 0.5014, 0.5004, 0.0928], ["In", 0.7511, 0.7555, 0.0894], ["As", 0.1092, 0.3737, 0.0431], ["As", 0.3642, 0.115, 0.049], ["As", 0.1301, 0.8693, 0.0437], ["As", 0.3831, 0.6273, 0.0458], ["As", 0.6227, 0.3822, 0.0451], ["As", 0.8803, 0.1355, 0.0426], ["As", 0.6089, 0.8596, 0.0417], ["As", 0.8955, 0.6453, 0.0417], ["In", 0.9446, 0.3033, 0.9941], ["In", 0.2677, 0.9782, 0.9973], ["In", 0.0642, 0.7206, 0.9897], ["In", 0.2605, 0.4889, 0.0061], ["In", 0.484, 0.2473, 0.0077], ["In", 0.7137, 0.0268, 0.0142], ["In", 0.4924, 0.7186, 0.9842], ["In", 0.7422, 0.5321, 0.0061], ["Ga", 0.9765, 0.5261, 0.5937], ["Ga", 0.4054, 0.3359, 0.5292], ["O", 0.3681, 0.6917, 0.7254], ["O", 0.2789, 0.8039, 0.6697], ["O", 0.8091, 0.968, 0.8449], ["O", 0.4667, 0.3562, 0.6216], ["O", 0.7968, 0.5928, 0.9078], ["Sc", 0.4567, 0.3251, 0.6826], ["Sc", 0.6103, 0.5856, 0.5398], ["O", 0.8642, 0.3327, 0.8692], ["Ga", 0.7867, 0.9821, 0.9001], ["Sc", 0.3502, 0.4083, 0.7702], ["O", 0.0359, 0.6313, 0.8837], ["O", 0.368, 0.3573, 0.4765], ["O", 0.6368, 0.1358, 0.4777], ["Sc", 0.3818, 0.5492, 0.5803], ["O", 0.4227, 0.5861, 0.9378], ["Ga", 0.3183, 0.6938, 0.778], ["Ga", 0.538, 0.0347, 0.8669], ["O", 0.53, 0.7868, 0.9257], ["Sc", 0.8656, 0.0826, 0.7475], ["O", 0.1906, 0.6076, 0.9658], ["O", 0.3208, 0.3068, 0.8182], ["Sc", 0.5049, 0.0373, 0.6364], ["O", 0.7528, 0.4836, 0.6739], ["O", 0.5504, 0.297, 0.5392], ["Ga", 0.4943, 0.9262, 0.7838], ["Sc", 0.3323, 0.2444, 0.6082], ["Sc", 0.8823, 0.7561, 0.6045], ["O", 0.9988, 0.9553, 0.7827], ["O", 0.844, 0.2578, 0.7019], ["O", 0.7325, 0.8245, 0.7751], ["O", 0.5118, 0.3769, 0.7864], ["O", 0.4145, 0.9648, 0.6839], ["Ga", 0.8866, 0.6434, 0.8676], ["Ga", 0.16, 0.3981, 0.5837], ["O", 0.0581, 0.4586, 0.548], ["Sc", 0.0295, 0.7782, 0.7958], ["Ga", 0.5594, 0.761, 0.6187], ["Ga", 0.764, 0.4375, 0.6216], ["Sc", 0.8566, 0.628, 0.682], ["Sc", 0.6406, 0.1446, 0.538], ["O", 0.8485, 0.4314, 0.9714], ["O", 0.8968, 0.1557, 0.8029], ["Ga", 0.4172, 0.6008, 0.6843], ["O", 0.371, 0.2614, 0.7338], ["O", 0.8905, 0.9255, 0.6081], ["O", 0.5849, 0.9484, 0.8257], ["Sc", 0.6887, 0.7297, 0.9204], ["Ga", 0.3975, 0.8546, 0.918], ["Sc", 0.9698, 0.9488, 0.6674], ["O", 0.1101, 0.5922, 0.4814], ["O", 0.1046, 0.4932, 0.6252], ["O", 0.309, 0.3997, 0.5695], ["Sc", 0.5449, 0.3376, 0.8434], ["Ga", 0.2828, 0.6192, 0.921], ["O", 0.8144, 0.5637, 0.8257], ["O", 0.3384, 0.5841, 0.6391], ["O", 0.237, 0.6161, 0.5705], ["O", 0.2066, 0.059, 0.9496], ["Sc", 0.2118, 0.2499, 0.7092], ["O", 0.7744, 0.2495, 0.9348], ["O", 0.0054, 0.0973, 0.7123], ["O", 0.7726, 0.2397, 0.5308], ["O", 0.3546, 0.3666, 0.9795], ["Ga", 0.4003, 0.0973, 0.7166], ["Ga", 0.743, 0.959, 0.6126], ["O", 0.4608, 0.4792, 0.7119], ["Ga", 0.1083, 0.7705, 0.8941], ["O", 0.3181, 0.5542, 0.7943], ["Ga", 0.1129, 0.5445, 0.8464], ["O", 0.0033, 0.188, 0.5497], ["O", 0.1687, 0.7711, 0.5161], ["O", 0.8911, 0.3983, 0.5953], ["O", 0.853, 0.947, 0.7115], ["O", 0.5086, 0.8956, 0.5981], ["O", 0.6764, 0.7339, 0.8564], ["O", 0.5131, 0.6649, 0.5801], ["Sc", 0.9647, 0.0362, 0.836], ["Ga", 0.894, 0.2194, 0.9056], ["O", 0.7658, 0.4753, 0.7538], ["O", 0.5868, 0.5038, 0.8602], ["Sc", 0.2762, 0.9007, 0.8371], ["O", 0.1484, 0.1569, 0.4825], ["Ga", 0.9684, 0.2063, 0.6738], ["Sc", 0.619, 0.1962, 0.9309], ["Ga", 0.588, 0.3381, 0.5906], ["O", 0.1317, 0.6401, 0.683], ["Sc", 0.6134, 0.8757, 0.5475], ["O", 0.6628, 0.4747, 0.5818], ["O", 0.1367, 0.2045, 0.7718], ["O", 0.1225, 0.8404, 0.8456], ["O", 0.5312, 0.1858, 0.8632], ["O", 0.0398, 0.9797, 0.5353], ["O", 0.6261, 0.5725, 0.4788], ["Ga", 0.829, 0.4017, 0.712], ["O", 0.0047, 0.6689, 0.5716], ["O", 0.693, 0.294, 0.628], ["O", 0.5262, 0.1252, 0.5855], ["O", 0.0717, 0.3088, 0.6803], ["O", 0.7145, 0.9992, 0.5595], ["O", 0.0523, 0.8148, 0.9402], ["Ga", 0.6651, 0.6014, 0.8298], ["O", 0.6264, 0.1493, 0.9895], ["O", 0.0479, 0.604, 0.8026], ["Sc", 0.9078, 0.5499, 0.7754], ["O", 0.1822, 0.4065, 0.741], ["O", 0.7096, 0.1201, 0.7371], ["O", 0.6839, 0.7437, 0.523], ["Sc", 0.6044, 0.4591, 0.7469], ["O", 0.7808, 0.8561, 0.9277], ["O", 0.274, 0.7606, 0.898], ["Ga", 0.4206, 0.8207, 0.6978], ["O", 0.2449, 0.0161, 0.7964], ["O", 0.1793, 0.8365, 0.6032], ["O", 0.7321, 0.7151, 0.707], ["O", 0.367, 0.8569, 0.972], ["O", 0.2467, 0.0845, 0.707], ["O", 0.8557, 0.5972, 0.6213], ["O", 0.1266, 0.3959, 0.8342], ["O", 0.6146, 0.3857, 0.9257], ["O", 0.6487, 0.0446, 0.9064], ["Sc", 0.1015, 0.4741, 0.6883], ["O", 0.4754, 0.0699, 0.7643], ["Sc", 0.7754, 0.4208, 0.917], ["O", 0.706, 0.8045, 0.6074], ["O", 0.6422, 0.6312, 0.9701], ["O", 0.5113, 0.9745, 0.5163], ["O", 0.6143, 0.3111, 0.7169], ["O", 0.6001, 0.6136, 0.7785], ["Sc", 0.2032, 0.6818, 0.627], ["Sc", 0.4013, 0.0415, 0.5568], ["Ga", 0.0889, 0.3488, 0.7821], ["Ga", 0.3604, 0.2946, 0.9309], ["Sc", 0.6926, 0.1869, 0.6772], ["O", 0.4577, 0.1954, 0.9468], ["Sc", 0.171, 0.1442, 0.5417], ["O", 0.2389, 0.2693, 0.8992], ["O", 0.3809, 0.8204, 0.8024], ["O", 0.9252, 0.773, 0.6613], ["O", 0.9139, 0.0731, 0.8976], ["Ga", 0.841, 0.2947, 0.8152], ["O", 0.0875, 0.0263, 0.6284], ["O", 0.3963, 0.9619, 0.878], ["Sc", 0.5983, 0.2042, 0.7649], ["O", 0.9005, 0.7701, 0.8373], ["O", 0.2971, 0.3038, 0.6627], ["O", 0.1065, 0.9032, 0.7007], ["O", 0.2529, 0.9958, 0.5413], ["O", 0.1723, 0.2504, 0.5917], ["Sc", 0.9714, 0.0661, 0.5883], ["O", 0.5282, 0.841, 0.7397], ["Ga", 0.2695, 0.3851, 0.8623], ["O", 0.1096, 0.1091, 0.8565], ["Ga", 0.8316, 0.8145, 0.732], ["Ga", 0.631, 0.7351, 0.7481], ["O", 0.5042, 0.1623, 0.6786], ["O", 0.465, 0.5029, 0.528], ["O", 0.1832, 0.7672, 0.7646], ["O", 0.691, 0.285, 0.8085], ["O", 0.5117, 0.7203, 0.6687], ["Ga", 0.5137, 0.4916, 0.911], ["O", 0.8926, 0.1217, 0.6388], ["O", 0.4153, 0.3877, 0.8883], ["O", 0.9416, 0.3782, 0.7831], ["Sc", 0.2263, 0.1643, 0.8194], ["Sc", 0.231, 0.9629, 0.6472], ["Ga", 0.1188, 0.6307, 0.5354], ["O", 0.9504, 0.5029, 0.71], ["O", 0.6697, 0.0358, 0.6497], ["Sc", 0.1263, 0.0211, 0.7465], ["Ga", 0.1565, 0.885, 0.5513], ["O", 0.2372, 0.529, 0.879], ["O", 0.8923, 0.3769, 0.4847], ["O", 0.9309, 0.7116, 0.7488], ["Sc", 0.1278, 0.151, 0.9157], ["O", 0.3394, 0.1944, 0.5415], ["Sc", 0.9131, 0.3181, 0.5413], ["Ga", 0.7583, 0.8369, 0.8289], ["O", 0.3358, 0.0695, 0.6166], ["O", 0.0112, 0.25, 0.9395], ["Ga", 0.1699, 0.7658, 0.7091]]}, "definitions": "The barrier for holes is the channel's valence edge less the insulator's, and that for electrons is the insulator's conduction edge less the channel's. By our own rule, the glass's valence edge passes over one filled level for every 20 anions, which in oxides usually puts it 0.2 to 0.7 eV under the highest, and with nitrogen can put it further. Its conduction edge passes over up to as many empty levels that are spread over fewer than ten atoms.", "run_times": ["r²SCAN and HSE06 on the channel's crystal in our DFT code (8 atoms): 52 s on 16 vCPUs (AMD EPYC).", "melt, quench and vibrations of the glass with PET-MAD, 6 runs (115 atoms): 1,742 to 2,979 s each on 4 vCPUs (AMD EPYC, Intel Xeon).", "r²SCAN relaxation of the glass in our DFT code, 6 runs (115 atoms): 110 to 466 s each on 16 vCPUs (AMD EPYC, Intel Xeon).", "levels of the glass in our DFT code, once with HSE06 and twice with dielectric-dependent PBE0, 6 runs (115 atoms): 327 to 579 s each on 16 vCPUs (AMD EPYC).", "melt and quench of the insulator on the channel with PET-MAD, 10 runs (270 atoms): 795 to 1,734 s each on 16 vCPUs (AMD EPYC, Intel Xeon).", "r²SCAN relaxation of the stack in our DFT code, 10 runs (270 atoms): 288 to 1,091 s each on 16 vCPUs (AMD EPYC, Intel Xeon)."]}